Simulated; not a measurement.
{"formula": "ScPd5Ge", "space_group": "P4/mmm", "property": "plasma frequency and Fermi velocity", "method": {"name": "r²SCAN", "program": "The DFT code and BoltzTraP2 26.3.1", "known_error": "In our tests on 28 metals, its plasma frequencies missed the measured ones by 13% in the median and were mostly too high, most of all in the magnets Fe and FeSn, at 1.7 and 2.6 times the measured."}, "notes": ["BoltzTraP2 interpolated the bands from 192 irreducible k-points. The sums over the Fermi surface are at 300 K, without spin–orbit coupling. The plasma frequency is Drude's, unscreened. All electrons are taken to have one mean free path λ, which isn't calculated. Correlations that make electrons heavier are left out."], "values": {"plasma_frequency_eV": 3.87, "rms_fermi_velocity_1e5_m_per_s": 7.27, "resistivity_times_mean_free_path_1e-16_ohm_m2": 25.1, "lowest_plasma_frequency_eV": 3.71, "highest_plasma_frequency_eV": 3.95, "resistivity_times_mean_free_path_along_best_axis_1e-16_ohm_m2": 24.4, "resistivity_times_mean_free_path_along_worst_axis_1e-16_ohm_m2": 26.8}, "structure": {"cell": {"a": 3.981, "c": 7.032}, "sites": [["Sc", "1a", 0, 0, 0], ["Pd", "1c", 0.5, 0.5, 0], ["Pd", "4i", 0, 0.5, 0.2861], ["Ge", "1d", 0.5, 0.5, 0.5]], "relaxed_in": "r²SCAN", "starting_structure": "a calculated one from the Alexandria database"}, "ground_state": {"method": "r²SCAN", "program": "dft", "energy_above_hull_meV_per_atom": 0, "magnetic_order": "none"}, "notes_on_the_results": {"notes": ["The plasma frequency is 3.95 eV in the ab plane and 3.71 along c, with a root mean square of 3.87. On their own k-mesh, these sums have 0.17 states per eV and atom at the Fermi level.", "The resistivity times λ is 24.4 × 10⁻¹⁶ Ω m² in the ab plane and 26.8 along c, with a harmonic mean of 25.1."]}, "run_times": {"this_property": ["r²SCAN single point with band energies, 2 runs (7 atoms, 384 k-points): 15 s (bands at 75 k-points) and 16 s (bands at 192 k-points) on 4 vCPUs (AMD EPYC).", "r²SCAN single point with band energies (7 atoms, 384 k-points, bands at 320 k-points): 12 s on 16 vCPUs (AMD EPYC).", "BoltzTraP2, band interpolation and Boltzmann transport, 2 runs (7 atoms, 5 bands): 9 s (192 irreducible k-points) and 10 s (75 irreducible k-points) on 4 vCPUs (AMD EPYC).", "Together these used 6.5 vCPU-minutes."]}}